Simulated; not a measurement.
{"formula": "Rb2CdNiF6", "space_group": "Fm-3m", "property": "band gap", "method": {"name": "HSE06, without phonons or spin–orbit coupling", "program": "dft", "known_error": "In our tests on 44 magnetic insulators of 3d metals, HSE06 missed the measured gap, mostly an edge of absorption, by 0.7 eV on average, and was usually too wide."}, "notes": ["Whether the gap is direct is judged in the zone of the magnetic cell, which is twice as large as the crystal's primitive cell and folds its bands.", "Excitations within a partly filled d shell can absorb light far below this gap.", "The remaining notes are on the crystal's structure and ground state.", "r²SCAN+U can choose the wrong magnetic order, or give one to a crystal that really has none."], "caution": "The crystal's structure or ground state is in some doubt; see the notes after the results.", "values": {"band_gap_eV": 5.46, "gap_type": "direct", "least_direct_gap_eV": 5.46, "sizes_of_the_largest_moments_within_atomic_spheres_μB": {"Ni": 1.76}}, "structure": {"cell": {"a": 8.472}, "sites": [["Rb", "8c", 0.25, 0.25, 0.25], ["Cd", "4a", 0, 0, 0], ["Ni", "4b", 0.5, 0.5, 0.5], ["F", "24e", 0.2619, 0, 0]], "relaxed_in": "r²SCAN+U (U = 2.4 eV on Ni)", "starting_structure": "a calculated one from the Alexandria database"}, "ground_state": {"method": "r²SCAN+U", "program": "dft", "energy_above_hull_meV_per_atom": 0, "band_gap_eV": 4.3, "magnetic_order": "antiferromagnetic"}, "notes_on_the_results": {"notes": ["The remaining notes are on the crystal's structure and ground state.", "In rougher runs, whose k-points may differ, another magnetic order lies only 1.0 meV per Ni above the one that is given, and has a gap in r²SCAN+U that is about 0.3 eV wider."]}, "run_times": {"this_property": ["HSE06 single point with band energies (20 atoms, 32 k-points, bands at 2 k-points, spin-polarised): 27 s on 16 vCPUs (AMD EPYC)."]}}